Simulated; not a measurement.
{"formula": "AuZnGa", "space_group": "F-43m", "property": "Mössbauer parameters", "of": {"nucleus": "197Au"}, "method": {"name": "r²SCAN", "program": "dft", "known_error": "In our tests on ten salts, and no alloy, its splittings missed the measured ones by 0.4 mm/s on average, and by as much where they were small."}, "notes": ["The parameters are for atoms at rest. They are calculated with harder PAW data than usual. Velocities are for the γ ray of 77.3 keV.", "The line was fitted to shifts from −1.47 to +2.45 mm/s, so one outside that range may be further off.", "The values leave out spin–orbit coupling."], "structure": {"cell": {"a": 6.039}, "sites": [["Au", "4a", 0, 0, 0], ["Zn", "4c", 0.25, 0.25, 0.25], ["Ga", "4d", 0.75, 0.75, 0.75]], "relaxed_in": "r²SCAN", "starting_structure": "a calculated one from the Open Quantum Materials Database"}, "values": {"sites": {"Au": {"isomer_shift_mm_per_s": null, "quadrupole_splitting_mm_per_s": 0}}}, "ground_state": {"method": "r²SCAN", "program": "dft", "energy_above_hull_meV_per_atom": 0, "magnetic_order": "none"}, "notes_on_the_results": {"notes": ["At Au the isomer shift comes out as +4.87 mm/s.", "By Löwdin's projections, Au's d orbitals hold 9.62 electrons. These counts move charge from anions to cations, so they compare only between sites with like neighbours, and to about 0.03 electron.", "The isomer shift is against a source in Pt, from the density at the nucleus by a straight line that is fitted to the measured shifts of 12 sites. It misses those by nearly a fifth of their range, so the shift isn't given as a value."]}, "run_times": {"this_property": ["r²SCAN single point with electric field gradients, 2 runs (3 atoms, 800 eV cutoff): 26 s (19×19×19 k-mesh) and 57 s (26×26×26 k-mesh) on 4 vCPUs (AMD EPYC).", "r²SCAN single point (3 atoms, 16×16×16 k-mesh): 12 s on 4 vCPUs (AMD EPYC).", "Together these used 6.3 vCPU-minutes."]}}